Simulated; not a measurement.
{"formula": "CoSnAs", "space_group": "Pmn2_1", "property": "Bader charges", "method": {"name": "r²SCAN, with Bader's analysis of the density", "program": "our DFT code", "known_error": "In our tests on over 100 crystals, our DFT code's and VASP's mean charges of an element differed by 0.01 e in the median, and by about 0.3 e at most, in perchlorates, where our DFT code's match a calculation with all the electrons."}, "notes": ["A Bader charge is not an oxidation state: in a salt it's usually smaller, and in an alloy it also counts how the atoms share the space.", "Our own script averages the atoms' charges, and gives any maximum of the density on a bond between two like atoms of a non-metal or metalloid to those atoms.", "Electrons between the atoms, as in an electride, count as an atom's unless the density has a maximum there.", "The values leave out spin–orbit coupling.", "The remaining notes are on the crystal's structure and ground state.", "r²SCAN puts the magnetic metals Cr, Fe and Co too low in energy beside many of their compounds, so one that has been made can seem unstable, most of all where that element is among its competing phases. r²SCAN puts grey tin, the reference for Sn, about 0.1 eV per atom too far below white tin, the metal (against the real difference in Mehl et al., arXiv:2010.07168). So a metal's formation energy can be about 0.1 eV too high for each Sn atom, as our fit to measured intermetallics also finds, with a wide scatter. That changes its energy above the hull only where elemental Sn is a competing phase.", "r²SCAN can give a metal moments that are too large, or that the real one lacks, and can choose the wrong order."], "caution": "The crystal's structure or ground state is in some doubt; see the notes after the results.", "structure": {"cell": {"a": 3.104, "b": 5.466, "c": 6.273}, "sites": [["Co", "2a", 0, 0.2093, 0], ["Sn", "2a", 0, 0.4378, 0.3634], ["As", "2a", 0, 0.056, 0.649]], "relaxed_in": "r²SCAN", "starting_structure": "a calculated one from the Alexandria database"}, "values": {"mean_charges_e": {"Co": -0.09, "Sn": 0.38, "As": -0.29}, "mean_basin_volumes_Å3": {"Co": 12.8, "Sn": 20.9, "As": 19.5}}, "ground_state": {"method": "r²SCAN", "program": "our DFT code", "energy_above_hull_meV_per_atom": 86, "magnetic_order": "antiferromagnetic", "kind_of_order_is_decided_in_this_method": false}, "notes_on_the_results": {"notes": ["The remaining notes are on the crystal's structure and ground state.", "Another structure of this formula, one from Alexandria in space group P2_1/c, lies 20 meV per atom below the crystal.", "The magnetic order is undecided, since the lowest states are too close to rank with confidence."]}, "run_times": {"this_property": ["Our DFT code, r²SCAN single point with Bader charges (6 atoms, 840 k-points, spin-polarised): 57 s on 16 vCPUs (Intel Xeon)."]}}